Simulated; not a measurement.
{"property": "adsorption energy", "adsorbate": "CHF3", "adsorbate_name": "trifluoromethane", "adsorbate_formula": "CHF3", "surface": "α-cristobalite SiO₂(101) with 4.9 single silanols per nm²", "series": ["Adsorption of the fluoromethanes on α-cristobalite SiO₂(101) with 4.9 single silanols per nm², changing the number of F", "Adsorption of compounds of C on α-cristobalite SiO₂(101) with 4.9 single silanols per nm², changing the ligands", "Adsorption of CHF3 on hydroxylated crystalline oxides, changing the oxide", "Adsorption of CHF3 on hydroxylated SiO₂, changing its form and face", "Adsorption of CHF3 on the metals, nitrides and oxides that meet in selective deposition, changing the surface", "Adsorption of CHF3 on α-cristobalite SiO₂(101), changing how the surface is ended"], "definition": "The energy of the slab with one adsorbate, less those of the relaxed clean slab and the free adsorbate, so that a negative one means binding. It has no zero-point, thermal or spin–orbit term.", "method": "Plane-wave PAW DFT, with a dipole correction and Gaussian smearing of 0.01 eV, extrapolated to none. r²SCAN+rVV10 relaxed the slabs at a cutoff of 570 eV with the Γ point. rev-vdW-DF2, RPBE-D3, HSE06-D3 and ωB97M-V are self-consistent single points on those structures, at 510 eV (570 for ωB97M-V). D3 is the dftd3 library's, with zero damping for RPBE and Becke–Johnson damping for HSE06. The free adsorbate is in a box, at Γ. The DFT code's cutoffs are the middle of a smooth edge, and its single points have its search for lower electronic states. The slab's runs have no spin, and that with the adsorbate was tested for a magnetic state.", "slab": "The slab was cut from the bulk crystal, with two sheets of tetrahedra. Its lowest layers are held at the bulk's places, and their cut bonds are capped with H. Its top was annealed with the learned potential PET-MAD-S 1.6, and r²SCAN+rVV10 then chose among several forms. Its cell has 64 O, 32 Si and 16 H, and one adsorbate on one side, which is 0.61 per nm².", "search": "The learned potential PET-MAD with D3 and another learned potential proposed poses from 208 starts and 48 further moves. DFT took a few steps in 10 trials, and went on to relax 4. The search was for the whole molecule, and didn't look for its reactions, whose products may lie much lower. Starts were put in contact, so a barrier may lie between the gas and a structure here.", "known_errors": "Against 14 measured energies of small molecules on hydroxylated silica, r²SCAN+rVV10 failed our check. It missed them by 0.51 eV on average (95% of their mean), mostly binding too strongly, and changes between like cases by 0.30 eV (326%). The other methods' errors in the energies were 83% in rev-vdW-DF2, 78% in RPBE-D3, 101% in HSE06-D3 and 93% in ωB97M-V. All but one of those cases set a powder against the best site of a small patch of glass, which has deep hollows and strained Si. They leave out additions across a Si–O bond, by a rule made after the first results. On quartz, the one crystal, r²SCAN+rVV10's error was 5%. None of those adsorbates had F. In 76 adsorptions of molecules on silicon and, less often, its oxide and nitride, mostly weak ones, the mean differences from our values corrected to CCSD(T) were 8% (0.05 eV) for r²SCAN+rVV10, 10% for rev-vdW-DF2, 12% for ωB97M-V, 15% for RPBE-D3 and 17% for HSE06-D3. In 70 random cases, two searches that were at least as thorough as this one differed by over 0.05 eV in five (by up to 1.2 eV, or about 50%), and in a sixth only one of them found a minimum with the molecule whole. So a lower structure is missed in a few per cent or more. In 25 cases, 1.3 to 2 times the area moved the energy by 0.02 eV on average (1%), and 0.19 at most. In 27 cases on nine crystalline faces, a slab half as thick again moved it by 0.01 eV on average (1%) and 0.08 at most, but on rutile TiO₂(110) the thickness moved it by up to 0.3 eV (12%).", "adsorption_energy_eV": {"r²SCAN+rVV10": -0.33, "rev-vdW-DF2": -0.25, "RPBE-D3": -0.22, "HSE06-D3": -0.28, "ωB97M-V": -0.31}, "agreement": "The 5 functionals agree on the sign. They span 0.11 eV, or 33% of r²SCAN+rVV10's value.", "in_r²SCAN+rVV10": {"geometry": {"about": "A bond here is a distance within 0.4 Å of the sum of two covalent radii, or 0.3 Å with H.", "binding": "No atom of it is within bonding distance of the surface. It accepts 2 hydrogen bonds.", "hydrogen_bonds_ang": [{"surface O–H···F": 2.15}, {"surface O–H···F": 2.15}], "height_of_its_lowest_F_over_the_outermost_O_ang": 1.21, "its_most_changed_bonds_free_and_adsorbed_ang": {"C–F": [[1.339, 1.352], [1.338, 1.349], [1.338, 1.328]], "C–H": [[1.091, 1.088]]}, "largest_move_in_the_slab_but_for_H_ang": {"O": 0.4}, "shortest_distance_to_its_periodic_images_ang": 10.93}, "parts_of_the_energy_eV": {"straining_the_slab": 0.08, "straining_the_adsorbate": 0.01, "joining_the_two_in_those_shapes": -0.42}, "rVV10's_term_within_the_whole_eV": -0.13, "bader_charges_e": {"net_on_the_adsorbate's_atoms": -0.01, "at_its_closest_bonds_before_and_after": {"surface H (which had bonds to 1 O)": [0.62, 0.62], "adsorbate F (which had bonds to 1 C)": [-0.67, -0.68]}}, "dipole_of_the_free_adsorbate_debye": 1.56, "shift_of_the_vacuum_level_on_adsorption_eV": 0.04, "vibrations": {"about": "Harmonic and unscaled. The slab is fixed. Modes against the surface are rough, and those under 100 cm⁻¹ aren't listed.", "free_per_cm": [3102, 1376, 1375, 1133, 1128, 1125, 696, 503, 503], "adsorbed_per_cm": [3151, 1386, 1340, 1157, 1099, 1069, 693, 506, 503], "change_of_zero_point_energy_on_adsorption_eV": 0.02}, "other_relaxed_structures": [{"binding": "No atom of it is within bonding distance of the surface. It accepts 1 hydrogen bond.", "energy_from_the_same_zero_eV": -0.33}], "structure": {"about": "In Å, from the slab's nearest atom, with z along the outward normal.", "cell_ang": [[12.857, 0.0, 0.0], [-2.052, 12.692, 0.0], [0.0, 0.0, 25.0]], "adsorbate": ["C 1.36 -2.29 1.08", "H 1.78 -2.93 0.30", "F 2.03 -1.12 1.14", "F 1.42 -2.86 2.28", "F 0.07 -1.99 0.82"], "nearest_atoms_of_the_slab": ["H 0.00 0.00 0.00", "H 3.24 0.14 -0.13", "O 3.96 -2.76 -0.71", "O 2.28 -3.76 -2.47", "O 0.20 0.53 -0.78", "O 0.91 -1.60 -2.25", "O 3.88 0.83 -0.31", "O -0.22 -3.96 -1.75", "H 4.84 -2.58 -0.38", "Si 0.81 -3.15 -2.70", "Si 3.83 -3.37 -2.21", "Si 0.06 -0.22 -2.22"]}}, "orbital_levels_from_the_vacuum_eV": {"about": "A thin slab's edges differ from a thick crystal's, and may be those of either face. An empty level within 1.2 eV of the vacuum is left out.", "r²SCAN+rVV10": {"clean_slab_over_the_whole_zone": {"highest_filled": -8.31, "lowest_empty": -1.59}, "free_adsorbate": {"highest_filled": -9.95}, "with_the_adsorbate_on_the_mesh": {"highest_filled": -8.23, "lowest_empty": -1.6, "shares_of_those_on_the_adsorbate": [0.0, 0.03]}}, "HSE06": {"clean_slab_over_the_whole_zone": {"highest_filled": -9.17, "lowest_empty": -1.4}, "free_adsorbate": {"highest_filled": -11.04}, "with_the_adsorbate_on_the_mesh": {"highest_filled": -9.15, "lowest_empty": -1.41, "shares_of_those_on_the_adsorbate": [0.0, 0.05]}}}, "runs_below": "They are those on the slab with its adsorbate, and any that ran out of memory. The references' had like inputs, and are left out with their warnings. The first steps were stopped after six on purpose, which the DFT code can call a failure.", "run_times": ["relaxations with a learned potential, and not DFT (117 atoms): 18 s on one shared H100.", "search for poses with the learned potential PET-MAD-S 1.6.0 and D3 (117 atoms): 1,018 s on 16 vCPUs (Intel Xeon).", "r²SCAN+rVV10 first steps from several poses in the DFT code, 3 runs (117 atoms): 234 to 401 s each on 8 vCPUs (AMD EPYC).", "r²SCAN+rVV10 relaxation, 4 runs (117 atoms): 33 to 164 s each on 8 vCPUs (AMD EPYC, Intel Xeon).", "r²SCAN+rVV10 forces at displaced structures, for vibrations, in the DFT code (117 atoms): 850 s on 8 vCPUs (AMD EPYC).", "r²SCAN+rVV10 single point, 2 runs (117 atoms): 124 to 210 s each on 8 vCPUs (AMD EPYC).", "rev-vdW-DF2 and RPBE single points (117 atoms): 53 s on 8 vCPUs (AMD EPYC).", "HSE06 single point (117 atoms): 17 s on one H200.", "ωB97M-V single point (117 atoms): 20 s on one H200."]}